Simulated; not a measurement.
{"material": "amorphous Fe₄₈Co₄₀P₁₂", "nominal_atomic_percent": {"Co": 40.0, "Fe": 48.0, "P": 12.0}, "how_its_cells_were_made": "The learned potential PET-OMat-S 1.0 cooled 4 melts of about 100 atoms (starting temperature 1600 to 1800 K) at 17 to 20 K/ps, with its pressure corrected to DFT's, to 45% of their starting temperature, and then to 300 K in a few ps. VASP, in r²SCAN at one k-point, with collinear spin from a ferromagnetic start, then relaxed each glass's atoms and volume at 0 K. So fast a quench leaves more disorder than a real glass has, and the composition may really crystallise or unmix.", "cell": "Number 2 of 4. One cell's values scatter about the glass's.", "atoms_in_the_cell": {"Co": 40, "Fe": 48, "P": 12}, "structure": {"method": "A learned potential's quench, relaxed in r²SCAN by VASP.", "cubic_cell_side_angstrom": 10.487, "positions_angstrom": {"Co": [[8.84, 9.24, 9.57], [1.64, 6.78, 0.87], [8.64, 1.45, 0.16], [2.68, 0.51, 2.28], [5.0, 5.91, 2.81], [1.78, 2.63, 1.45], [3.91, 7.93, 1.74], [2.73, 3.2, 9.67], [1.3, 8.09, 9.11], [3.95, 4.01, 4.74], [9.29, 6.67, 5.34], [10.46, 8.63, 5.05], [8.21, 4.52, 5.71], [0.99, 6.75, 7.0], [7.14, 4.89, 10.49], [9.37, 10.22, 6.92], [6.24, 8.41, 10.15], [2.14, 8.72, 3.09], [7.83, 9.71, 1.26], [5.29, 10.21, 2.74], [9.28, 0.32, 4.69], [7.44, 6.52, 6.84], [8.55, 7.79, 3.1], [4.12, 2.23, 0.98], [7.73, 8.73, 5.49], [1.85, 2.59, 4.04], [2.84, 9.91, 8.9], [6.88, 6.51, 4.51], [0.32, 7.15, 2.87], [4.9, 4.15, 9.67], [9.43, 5.5, 7.54], [6.37, 1.31, 1.33], [3.69, 7.81, 9.97], [0.44, 2.28, 9.59], [9.51, 5.66, 1.15], [3.57, 9.82, 6.43], [3.21, 7.76, 7.69], [3.6, 1.6, 5.68], [10.4, 9.57, 2.79], [8.74, 1.02, 2.46]], "Fe": [[0.25, 1.72, 6.45], [5.96, 2.02, 7.6], [7.88, 2.13, 6.0], [9.13, 5.14, 3.52], [1.33, 0.15, 4.88], [7.17, 8.51, 7.93], [0.21, 4.33, 5.59], [1.24, 9.41, 7.0], [10.03, 3.07, 1.57], [0.98, 4.67, 2.83], [1.92, 9.25, 0.68], [0.16, 0.49, 0.87], [0.34, 10.44, 9.03], [2.29, 1.45, 7.78], [6.23, 8.05, 2.27], [7.22, 4.19, 8.07], [5.78, 4.87, 6.33], [3.08, 5.63, 6.62], [9.43, 2.78, 4.13], [5.26, 7.68, 6.42], [7.81, 3.32, 1.89], [4.55, 1.89, 3.39], [6.77, 0.22, 9.56], [0.05, 6.23, 9.39], [3.28, 5.05, 0.95], [9.53, 7.95, 7.54], [1.17, 4.12, 8.01], [10.16, 8.23, 0.76], [2.74, 6.33, 3.24], [1.0, 4.5, 0.16], [4.53, 10.0, 0.46], [2.76, 5.73, 9.1], [8.57, 1.52, 8.36], [6.96, 1.66, 3.77], [5.36, 6.25, 8.45], [6.67, 4.06, 4.0], [2.56, 7.94, 5.33], [4.46, 1.4, 9.29], [8.0, 6.59, 9.23], [4.03, 3.59, 7.56], [5.71, 0.06, 5.34], [6.7, 2.66, 9.99], [9.18, 3.91, 9.75], [7.22, 5.74, 2.18], [4.68, 8.25, 4.1], [5.38, 6.33, 0.46], [5.01, 9.44, 8.29], [5.53, 3.87, 1.67]], "P": [[2.32, 1.01, 10.4], [2.22, 3.27, 6.1], [5.55, 2.62, 5.46], [7.13, 0.08, 7.14], [0.46, 1.3, 3.01], [3.55, 10.3, 4.22], [0.96, 6.27, 4.77], [9.45, 3.35, 7.41], [7.95, 7.49, 0.79], [7.41, 9.82, 3.54], [4.52, 6.14, 4.93], [3.24, 3.77, 2.74]]}}, "density": {"method": "The volume that VASP's r²SCAN gave after the learned potential's quench.", "known_error": "Against 31 measured amorphous metals it was 3% high on average, and its root-mean-square error in a change was 9%.", "g_per_cm3": 7.79}}